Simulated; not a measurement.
{"series": "A free film of polar orthorhombic (Pca2₁) ZrO2 with (111) faces, 5 layers of cations thick, bare", "what_changes": "the strain", "about": "These values are gathered from the members' own records, and the series may have further members that aren't given here. A pair of members is compared in the methods that have both. The methods disagree on it if two put it in opposite orders, each by more than any stated margin, and it's otherwise too close to tell if one is within that margin. Signs are counted likewise. A percentage is null where the mean size is within the margin. Agreement between methods doesn't show that they're right.", "quantities": [{"quantity": "the film's energy over the compound's usual crystal, in meV per cation", "methods_and_checks": ["Single points, in VASP unless another code is named, on r²SCAN+rVV10 structures that the learned potential PET-MAD searched, at 0 K with static nuclei. One-shot HSE06 is HSE06's energy and levels on r²SCAN+rVV10's orbitals, without self-consistency. r²SCAN+rVV10's bare surface energies, as means over Wulff shapes, against 17 measured on oxides, nearly all by calorimetry on powders: 28% off on average (our mark is 25%), and 7 are too large in size; the changes between them are 79% off (mark 50%), and 37 of 49 go the right way. This missed our marks. The measurements disagree too: monoclinic ZrO2 has 3.45 J/m² by its heat of solution (Radha et al., 2009), and 1.93 by that of adsorbing water (Drazin and Castro, 2015). r²SCAN+rVV10's shifts of the outer atoms, against 18 from diffraction on TiO2, Al2O3, MgO and ZnO: 64% off on average (our mark is 40%), and 12 are too large in size; 16 of 18 have the right sign. This missed our marks. A search with twice the effort, from another seed, found a lower form, by over 0.02 J/m², in 0 of 40 bare films that keep their phase. The largest gain was 0.00 J/m², or 0% of their mean surface energy. The records give the forms so found, but a film with no such start may have missed as much."], "members": [{"member": "at -3% biaxial strain", "note": "It has left its phase, as it was cut, and its middle fits the tetragonal (P4₂/nmc) crystal.", "r²SCAN+rVV10": 440.0, "r²SCAN": 404.2, "PBEsol": 374.7, "LDA": 389.1, "one-shot HSE06": 385.7}, {"member": "at -1.5% biaxial strain", "note": "A film that we count as having left this phase is 0.11 J/m² lower in r²SCAN+rVV10. Its faces have over 11 μC/cm² of uncancelled charge. Any faces with which it leaves its phase are passed over, so its faces needn't be those that it has at other thicknesses.", "r²SCAN+rVV10": 480.8, "r²SCAN": 432.7, "PBEsol": 410.8, "LDA": 451.0, "one-shot HSE06": 407.6}, {"member": "at its crystal's own lattice", "note": "Its faces have over 11 μC/cm² of uncancelled charge.", "r²SCAN+rVV10": 488.6, "r²SCAN": 435.1, "PBEsol": 421.0, "LDA": 478.2, "one-shot HSE06": 418.1}, {"member": "at +1.5% biaxial strain", "note": "Its faces have over 11 μC/cm² of uncancelled charge.", "r²SCAN+rVV10": 524.9, "r²SCAN": 467.6, "PBEsol": 459.6, "LDA": 526.8, "one-shot HSE06": 456.5}, {"member": "at +3% biaxial strain", "note": "Its faces have over 11 μC/cm² of uncancelled charge.", "r²SCAN+rVV10": 576.3, "r²SCAN": 515.4, "PBEsol": 509.1, "LDA": 584.9, "one-shot HSE06": 507.2}, {"member": "with its lattice free", "note": "Its faces have over 11 μC/cm² of uncancelled charge.", "r²SCAN+rVV10": 479.6, "r²SCAN": 429.6, "PBEsol": 408.8, "LDA": 454.7, "one-shot HSE06": 405.6}], "agreement": {"margin": 3.0, "all methods": {"on_each_member's_sign": {"agree": 6, "disagree": 0}, "on_each_pair's_order": {"agree": 13, "disagree": 1, "too_close_to_tell": 1}}, "r²SCAN against r²SCAN+rVV10": {"on_each_member's_sign": {"agree": 6, "disagree": 0}, "on_each_pair's_order": {"agree": 13, "disagree": 0, "too_close_to_tell": 2}, "mean_difference": -50.9, "mean_absolute_difference_as_percent_of_the_mean_size": 10.2, "mean_absolute_difference_in_changes_between_members_as_percent_of_their_mean_size": 19.0}, "PBEsol against r²SCAN+rVV10": {"on_each_member's_sign": {"agree": 6, "disagree": 0}, "on_each_pair's_order": {"agree": 14, "disagree": 0, "too_close_to_tell": 1}, "mean_difference": -67.7, "mean_absolute_difference_as_percent_of_the_mean_size": 13.6, "mean_absolute_difference_in_changes_between_members_as_percent_of_their_mean_size": 5.1}, "LDA against r²SCAN+rVV10": {"on_each_member's_sign": {"agree": 6, "disagree": 0}, "on_each_pair's_order": {"agree": 14, "disagree": 0, "too_close_to_tell": 1}, "mean_difference": -17.6, "mean_absolute_difference_as_percent_of_the_mean_size": 4.2, "mean_absolute_difference_in_changes_between_members_as_percent_of_their_mean_size": 49.3}, "one-shot HSE06 against r²SCAN+rVV10": {"on_each_member's_sign": {"agree": 6, "disagree": 0}, "on_each_pair's_order": {"agree": 14, "disagree": 0, "too_close_to_tell": 1}, "mean_difference": -68.2, "mean_absolute_difference_as_percent_of_the_mean_size": 13.7, "mean_absolute_difference_in_changes_between_members_as_percent_of_their_mean_size": 13.9}}}, {"quantity": "the film's gap, in eV", "methods_and_checks": ["Single points, in VASP unless another code is named, on r²SCAN+rVV10 structures that the learned potential PET-MAD searched, at 0 K with static nuclei. One-shot HSE06 is HSE06's energy and levels on r²SCAN+rVV10's orbitals, without self-consistency. The crystals' ionisation energies in HSE06, one-shot or self-consistent, against 9 from photoemission on oxides and GaN: 7% off on average (our mark is 10%), and 3 are too large in size; the changes between them are 71% off (mark 50%), and 24 of 27 go the right way. This missed our marks. A search with twice the effort, from another seed, found a lower form, by over 0.02 J/m², in 0 of 40 bare films that keep their phase. The largest gain was 0.00 J/m², or 0% of their mean surface energy. The records give the forms so found, but a film with no such start may have missed as much. One-shot gaps are wider than self-consistent ones by 10% in TiO2, 32% in CeO2, and within 5% of them in our other compounds that had both."], "members": [{"member": "at -3% biaxial strain", "note": "It has left its phase, as it was cut, and its middle fits the tetragonal (P4₂/nmc) crystal.", "r²SCAN+rVV10": 4.35, "one-shot HSE06": 5.58}, {"member": "at -1.5% biaxial strain", "note": "A film that we count as having left this phase is 0.11 J/m² lower in r²SCAN+rVV10. Its faces have over 11 μC/cm² of uncancelled charge. Any faces with which it leaves its phase are passed over, so its faces needn't be those that it has at other thicknesses.", "r²SCAN+rVV10": 2.81, "one-shot HSE06": 4.0}, {"member": "at its crystal's own lattice", "note": "Its faces have over 11 μC/cm² of uncancelled charge.", "r²SCAN+rVV10": 2.89, "one-shot HSE06": 4.1}, {"member": "at +1.5% biaxial strain", "note": "Its faces have over 11 μC/cm² of uncancelled charge.", "r²SCAN+rVV10": 3.05, "one-shot HSE06": 4.24}, {"member": "at +3% biaxial strain", "note": "Its faces have over 11 μC/cm² of uncancelled charge.", "r²SCAN+rVV10": 3.72, "one-shot HSE06": 4.92}, {"member": "with its lattice free", "note": "Its faces have over 11 μC/cm² of uncancelled charge.", "r²SCAN+rVV10": 2.87, "one-shot HSE06": 4.07}], "agreement": {"margin": 0.05, "one-shot HSE06 against r²SCAN+rVV10": {"on_each_member's_sign": {"agree": 6, "disagree": 0}, "on_each_pair's_order": {"agree": 14, "disagree": 0, "too_close_to_tell": 1}, "mean_difference": 1.2, "mean_absolute_difference_as_percent_of_the_mean_size": 36.7, "mean_absolute_difference_in_changes_between_members_as_percent_of_their_mean_size": 2.5}}}, {"quantity": "the vacuum's level beside the polarisation's negative face, over that beside its positive one, in eV", "methods_and_checks": ["Single points, in VASP unless another code is named, on r²SCAN+rVV10 structures that the learned potential PET-MAD searched, at 0 K with static nuclei. One-shot HSE06 is HSE06's energy and levels on r²SCAN+rVV10's orbitals, without self-consistency. It hasn't been checked against measurements. A search with twice the effort, from another seed, found a lower form, by over 0.02 J/m², in 0 of 40 bare films that keep their phase. The largest gain was 0.00 J/m², or 0% of their mean surface energy. The records give the forms so found, but a film with no such start may have missed as much."], "members": [{"member": "at -3% biaxial strain", "note": "It has left its phase, as it was cut, and its middle fits the tetragonal (P4₂/nmc) crystal.", "r²SCAN+rVV10": 0.0, "r²SCAN": 0.0, "PBEsol": 0.0, "LDA": 0.0}, {"member": "at -1.5% biaxial strain", "note": "A film that we count as having left this phase is 0.11 J/m² lower in r²SCAN+rVV10. Its faces have over 11 μC/cm² of uncancelled charge. Any faces with which it leaves its phase are passed over, so its faces needn't be those that it has at other thicknesses.", "r²SCAN+rVV10": 1.97, "r²SCAN": 1.96, "PBEsol": 1.79, "LDA": 1.81}, {"member": "at its crystal's own lattice", "note": "Its faces have over 11 μC/cm² of uncancelled charge.", "r²SCAN+rVV10": 1.44, "r²SCAN": 1.44, "PBEsol": 1.31, "LDA": 1.32}, {"member": "at +1.5% biaxial strain", "note": "Its faces have over 11 μC/cm² of uncancelled charge.", "r²SCAN+rVV10": 1.18, "r²SCAN": 1.19, "PBEsol": 1.07, "LDA": 1.08}, {"member": "at +3% biaxial strain", "note": "Its faces have over 11 μC/cm² of uncancelled charge.", "r²SCAN+rVV10": 0.38, "r²SCAN": 0.38, "PBEsol": 0.34, "LDA": 0.34}, {"member": "with its lattice free", "note": "Its faces have over 11 μC/cm² of uncancelled charge.", "r²SCAN+rVV10": 1.57, "r²SCAN": 1.56, "PBEsol": 1.41, "LDA": 1.44}], "agreement": {"margin": 0.05, "all methods": {"on_each_member's_sign": {"agree": 5, "disagree": 0, "too_close_to_tell": 1}, "on_each_pair's_order": {"agree": 15, "disagree": 0}}, "r²SCAN against r²SCAN+rVV10": {"on_each_member's_sign": {"agree": 5, "disagree": 0, "too_close_to_tell": 1}, "on_each_pair's_order": {"agree": 15, "disagree": 0}, "mean_difference": -0.00167, "mean_absolute_difference_as_percent_of_the_mean_size": 0.5, "mean_absolute_difference_in_changes_between_members_as_percent_of_their_mean_size": 1.0}, "PBEsol against r²SCAN+rVV10": {"on_each_member's_sign": {"agree": 5, "disagree": 0, "too_close_to_tell": 1}, "on_each_pair's_order": {"agree": 15, "disagree": 0}, "mean_difference": -0.103, "mean_absolute_difference_as_percent_of_the_mean_size": 9.5, "mean_absolute_difference_in_changes_between_members_as_percent_of_their_mean_size": 9.4}, "LDA against r²SCAN+rVV10": {"on_each_member's_sign": {"agree": 5, "disagree": 0, "too_close_to_tell": 1}, "on_each_pair's_order": {"agree": 15, "disagree": 0}, "mean_difference": -0.0917, "mean_absolute_difference_as_percent_of_the_mean_size": 8.4, "mean_absolute_difference_in_changes_between_members_as_percent_of_their_mean_size": 8.0}}}, {"quantity": "the polar shift in the film's middle, as a percentage of the crystal's", "methods_and_checks": ["Single points, in VASP unless another code is named, on r²SCAN+rVV10 structures that the learned potential PET-MAD searched, at 0 K with static nuclei. One-shot HSE06 is HSE06's energy and levels on r²SCAN+rVV10's orbitals, without self-consistency. It hasn't been checked against measurements. A search with twice the effort, from another seed, found a lower form, by over 0.02 J/m², in 0 of 40 bare films that keep their phase. The largest gain was 0.00 J/m², or 0% of their mean surface energy. The records give the forms so found, but a film with no such start may have missed as much."], "members": [{"member": "at -3% biaxial strain", "note": "It has left its phase, as it was cut, and its middle fits the tetragonal (P4₂/nmc) crystal."}, {"member": "at -1.5% biaxial strain", "note": "A film that we count as having left this phase is 0.11 J/m² lower in r²SCAN+rVV10. Its faces have over 11 μC/cm² of uncancelled charge. Any faces with which it leaves its phase are passed over, so its faces needn't be those that it has at other thicknesses.", "r²SCAN+rVV10": 68.0}, {"member": "at its crystal's own lattice", "note": "Its faces have over 11 μC/cm² of uncancelled charge.", "r²SCAN+rVV10": 74.0}, {"member": "at +1.5% biaxial strain", "note": "Its faces have over 11 μC/cm² of uncancelled charge.", "r²SCAN+rVV10": 70.0}, {"member": "at +3% biaxial strain", "note": "Its faces have over 11 μC/cm² of uncancelled charge.", "r²SCAN+rVV10": 59.0}, {"member": "with its lattice free", "note": "Its faces have over 11 μC/cm² of uncancelled charge.", "r²SCAN+rVV10": 75.0}]}]}